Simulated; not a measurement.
{"material": "amorphous SiO₂/largely crystalline HfO₂ with an oxide layer of 75% Lu and 25% Sr", "family": "dipole layers between amorphous silica and largely crystalline hafnia", "design": {"dopant": "Lu", "codopant": "Sr", "share": 25}, "added_cations_1e14_per_cm2": {"Lu": 5.44, "Sr": 1.81}, "method": "Learned potentials made this structure. NEP89 quenched the two films, and PET-MAD relaxed them, and then, with every mass set to 25 u, melted the middle of the stack at 5000 K, held it at 3200 K for 4.5 ps, cooled it to 1400 K in 9 ps and then to 100 K, and relaxed it. r²SCAN at 500 eV (PAW, Γ point, dipole correction) then relaxed it for up to 12 steps, towards 0.12 eV/Å. Atoms tagged 0 stayed where the potentials put them, and those tagged 2 moved as one body. The undoped stacks' and crystalline oxides' values were calculated beforehand in the DFT code, with the same PAW files. A threshold shift is the vacuum step of a blank, which is the same stack with a layer of HfO₂, less this stack's.", "check_against_measurements": "This method missed its check: for six elements, differences between mean shifts were 0.32 V off, where 0.25 was allowed and predicting no change gives 0.44. That supports a large change's direction, and not its size. The other quantities are unchecked. No measured shift was compared for Lu. Measured with Sr alone, in other stacks: the most negative of five caps of unknown dose (Kirsch et al., Applied Physics Letters, 2008), whose shifts were 0.25 to 0.6 V in size (Sivasubramani et al., VLSI Symposium 2007).", "limits": "There is no silicon channel, gate metal or fixed charge, and the layer was put at the interface by hand. The potentials have no explicit long-range electrostatics. PET-MAD's energies favour large dipoles more than r²SCAN's do, so it probably exaggerates differences between layers. The slab's free faces can set its gap. The melt's height is fixed by an assumed volume for each oxide, which the added thickness mostly repeats.", "note": "This is one small glass. Its step scatters from glass to glass by 0.6 to 1.2 V, depending on the layer, so only the mean of many is a prediction. A state's shares are as the DFT code divides it among the atoms, and another division would give other shares.", "zero_of_the_shifts": "The blank only adds HfO₂ to HfO₂, which should shift nothing, yet its vacuum step lies 0.26 ± 0.05 V from that of the stack with no layer, for an unknown cause. So the zero of these shifts is unsure by about that much, and those from the blank were mostly more negative than the measured ones.", "threshold_shift_of_all_cells_V": {"mean": -0.418, "standard_error": 0.079, "cells": 126, "mean_from_the_stack_with_no_layer": -0.154}, "r2SCAN": {"vacuum_step_hafnia_less_silica_eV": -0.965, "slab_gap_eV": 4.114, "highest_filled_state_shares": {"O": 0.94, "Si": 0.0, "Hf": 0.02, "Sr": 0.01, "Lu": 0.02}, "lowest_empty_state_shares": {"O": 0.4, "Si": 0.0, "Hf": 0.59, "Sr": 0.0, "Lu": 0.0}, "threshold_shift_V": -0.658, "largest_force_left_eV_per_angstrom": 0.103, "dopants": {"Lu": {"effective_coordination_number": 5.19, "oxygen_bond_angstrom": 2.195, "share_of_its_oxygens_on_Si": 0.71, "share_of_its_oxygens_on_Hf": 0.38}, "Sr": {"effective_coordination_number": 5.85, "oxygen_bond_angstrom": 2.598, "share_of_its_oxygens_on_Si": 0.75, "share_of_its_oxygens_on_Hf": 0.33}}, "Si_O_Si_bridges": 37, "oxygens_on_one_Si": 22, "O_O_bonds": 0}, "structure_from_the_learned_potentials": {"cell_angstrom": [10.5, 10.5, 29.0], "elements": "O Si O Si O O O Si Si Si Si O O O O O O O Si O O O O O O O O Si Si O O O Si Si Si Si O O O O O Si O Si Si O O Si O O O Si Si Si O O Si O O O O O O O O O O Si Si O O Si O O O O Hf O Hf O Hf O O O O O O O Hf O O O O Hf O Hf Hf Hf Hf Hf O O O O O O O O Hf Hf O O O O O O O O Hf Hf O O Hf O Hf O O Hf O Hf O Hf O O Hf O Hf O Hf Hf O Hf O O Sr Lu O O O Lu O O O Sr Lu Lu O Lu O O O O Lu", "tags": "1110001101110111100011001101110100101100111100011110000000010000010000011221121111111212211212212211222212111121112221121222222221121121221211221111111111111111111", "positions_angstrom": [[5.677, 3.91, 11.636], [0.32, 8.18, 16.62], [7.036, 2.626, 10.024], [8.991, 2.382, 6.367], [5.299, 9.043, 7.266], [9.316, 6.219, 5.281], [2.757, 10.476, 12.457], [6.989, 4.095, 10.712], [4.609, 7.704, 7.849], [9.641, 5.414, 11.355], [5.992, 7.969, 15.896], [0.364, 9.526, 12.17], [9.418, 9.768, 7.629], [0.577, 1.272, 13.457], [7.042, 5.303, 9.655], [9.857, 6.909, 11.948], [3.023, 6.768, 11.572], [3.86, 3.095, 8.155], [1.38, 1.75, 6.726], [6.755, 5.609, 5.274], [9.791, 5.257, 17.868], [4.522, 7.792, 9.498], [10.026, 8.776, 5.28], [5.055, 3.831, 6.015], [3.608, 2.054, 10.51], [8.6, 0.72, 10.086], [8.08, 2.36, 7.721], [4.366, 6.63, 10.697], [7.63, 1.108, 14.67], [0.284, 4.436, 11.878], [10.437, 7.407, 7.479], [5.001, 8.455, 14.735], [5.292, 5.45, 5.947], [2.692, 6.386, 6.298], [2.083, 2.154, 9.765], [8.342, 5.941, 8.907], [4.111, 5.28, 9.714], [9.643, 5.512, 9.746], [0.071, 2.704, 6.64], [8.96, 0.892, 5.663], [1.958, 3.798, 9.669], [1.225, 0.402, 12.226], [1.058, 1.15, 17.644], [9.796, 8.519, 11.503], [9.948, 10.167, 6.13], [8.339, 5.241, 7.466], [8.464, 3.611, 5.448], [7.688, 1.446, 9.008], [5.764, 6.904, 17.118], [5.28, 1.417, 12.232], [5.803, 9.511, 11.575], [4.161, 2.634, 6.632], [5.199, 0.071, 7.781], [8.218, 5.172, 5.847], [0.951, 0.298, 6.128], [2.693, 2.35, 5.961], [10.4, 7.28, 5.848], [2.547, 5.174, 7.391], [3.906, 0.121, 8.76], [10.232, 8.595, 9.93], [8.208, 7.57, 8.748], [5.4, 6.366, 7.314], [3.919, 6.022, 5.264], [6.625, 0.3, 8.489], [1.715, 1.569, 8.29], [1.166, 1.354, 10.857], [4.995, 1.237, 6.655], [9.597, 8.398, 8.478], [3.162, 4.442, 8.719], [3.12, 7.67, 7.192], [1.366, 6.71, 5.446], [4.486, 2.739, 11.77], [7.354, 1.473, 18.114], [1.793, 9.745, 23.732], [1.794, 6.248, 23.736], [8.228, 4.565, 11.78], [4.258, 4.55, 19.596], [1.791, 2.745, 23.732], [4.504, 0.856, 19.577], [7.756, 7.185, 18.989], [1.158, 0.96, 19.593], [0.311, 6.538, 20.115], [2.579, 1.566, 15.536], [1.555, 4.051, 17.484], [8.169, 2.073, 13.456], [4.198, 4.498, 21.723], [5.428, 6.106, 20.007], [9.448, 4.503, 21.721], [2.944, 7.996, 23.308], [5.629, 9.701, 19.955], [0.51, 9.55, 20.151], [9.451, 7.995, 21.723], [2.824, 10.152, 19.687], [2.94, 0.996, 23.305], [6.719, 0.998, 21.919], [8.034, 10.265, 17.466], [0.358, 9.746, 22.203], [5.609, 6.247, 22.207], [2.236, 8.125, 19.701], [9.494, 8.081, 19.407], [9.444, 1.002, 21.72], [1.473, 4.498, 21.918], [9.484, 9.75, 23.671], [9.482, 2.75, 23.672], [1.335, 4.583, 14.324], [9.486, 6.247, 23.678], [2.539, 5.502, 19.546], [4.534, 1.242, 17.574], [0.292, 4.842, 15.989], [0.673, 4.679, 19.241], [6.723, 4.499, 21.917], [6.975, 4.35, 16.726], [10.394, 2.771, 15.642], [0.944, 8.112, 18.154], [4.194, 0.997, 21.722], [7.045, 6.247, 23.735], [4.235, 9.748, 23.68], [8.801, 0.596, 15.717], [0.664, 0.956, 15.561], [8.19, 0.998, 23.304], [2.818, 2.212, 19.378], [4.235, 6.245, 23.676], [8.194, 7.996, 23.306], [1.478, 7.997, 21.916], [2.94, 4.495, 23.306], [7.042, 2.749, 23.733], [6.725, 7.996, 21.918], [5.605, 2.748, 22.206], [7.044, 9.746, 23.733], [6.118, 2.709, 17.294], [0.356, 2.811, 20.038], [5.606, 9.746, 22.207], [6.973, 10.326, 13.952], [8.69, 9.862, 19.22], [0.355, 2.748, 22.203], [5.358, 2.749, 19.976], [8.192, 4.498, 23.306], [1.469, 0.997, 21.916], [2.812, 2.464, 17.315], [0.357, 6.248, 22.207], [4.35, 3.849, 17.662], [5.738, 7.839, 18.994], [4.2, 8.003, 21.725], [4.232, 2.747, 23.675], [6.836, 4.452, 14.238], [2.211, 5.082, 12.543], [5.626, 6.654, 11.722], [6.399, 1.953, 15.398], [8.33, 8.951, 11.984], [10.038, 3.281, 13.603], [0.607, 6.823, 15.858], [0.749, 9.473, 15.789], [9.08, 4.874, 14.857], [4.384, 0.314, 14.415], [7.989, 6.16, 16.994], [4.103, 10.283, 10.807], [3.466, 3.458, 12.746], [6.498, 8.13, 12.972], [6.42, 9.234, 16.927], [3.805, 7.913, 18.641], [7.178, 7.182, 15.047], [9.232, 8.304, 17.117], [7.352, 0.461, 11.82]]}, "structure_after_r2SCAN": {"cell_angstrom": [10.5, 10.5, 29.0], "elements": "O Si O Si O O O Si Si Si Si O O O O O O O Si O O O O O O O O Si Si O O O Si Si Si Si O O O O O Si O Si Si O O Si O O O Si Si Si O O Si O O O O O O O O O O Si Si O O Si O O O O Hf O Hf O Hf O O O O O O O Hf O O O O Hf O Hf Hf Hf Hf Hf O O O O O O O O Hf Hf O O O O O O O O Hf Hf O O Hf O Hf O O Hf O Hf O Hf O O Hf O Hf O Hf Hf O Hf O O Sr Lu O O O Lu O O O Sr Lu Lu O Lu O O O O Lu", "tags": "1110001101110111100011001101110100101100111100011110000000010000010000011221121111111212211212212211222212111121112221121222222221121121221211221111111111111111111", "positions_angstrom": [[5.705, 3.854, 11.634], [0.22, 7.993, 16.463], [7.028, 2.61, 9.99], [8.991, 2.382, 6.367], [5.299, 9.043, 7.266], [9.316, 6.219, 5.281], [2.797, 10.423, 12.471], [7.0, 4.064, 10.692], [4.609, 7.704, 7.849], [9.671, 5.336, 11.316], [5.9, 7.757, 15.782], [0.469, 9.385, 12.14], [9.418, 9.768, 7.629], [0.518, 1.154, 13.353], [7.05, 5.293, 9.659], [9.92, 6.817, 11.932], [2.99, 6.688, 11.529], [3.86, 3.095, 8.155], [1.38, 1.75, 6.726], [6.755, 5.609, 5.274], [9.712, 5.075, 17.748], [4.5, 7.769, 9.495], [10.026, 8.776, 5.28], [5.055, 3.831, 6.015], [3.646, 2.042, 10.508], [8.634, 0.718, 10.055], [8.08, 2.36, 7.721], [4.348, 6.589, 10.678], [7.58, 0.937, 14.632], [0.292, 4.32, 11.801], [10.437, 7.407, 7.479], [4.936, 8.273, 14.615], [5.292, 5.45, 5.947], [2.692, 6.386, 6.298], [2.134, 2.121, 9.756], [8.342, 5.941, 8.907], [4.148, 5.252, 9.686], [9.654, 5.486, 9.714], [0.071, 2.704, 6.64], [8.96, 0.892, 5.663], [1.986, 3.774, 9.689], [1.263, 0.301, 12.183], [0.959, 0.946, 17.504], [9.859, 8.424, 11.486], [9.948, 10.167, 6.13], [8.339, 5.241, 7.466], [8.464, 3.611, 5.448], [7.695, 1.438, 8.997], [5.657, 6.665, 16.968], [5.314, 1.338, 12.206], [5.841, 9.42, 11.493], [4.161, 2.634, 6.632], [5.199, 0.071, 7.781], [8.218, 5.172, 5.847], [0.951, 0.298, 6.128], [2.693, 2.35, 5.961], [10.4, 7.28, 5.848], [2.547, 5.174, 7.391], [3.906, 0.121, 8.76], [10.281, 8.535, 9.911], [8.208, 7.57, 8.748], [5.4, 6.366, 7.314], [3.919, 6.022, 5.264], [6.625, 0.3, 8.489], [1.715, 1.569, 8.29], [1.24, 1.247, 10.813], [4.995, 1.237, 6.655], [9.597, 8.398, 8.478], [3.162, 4.442, 8.719], [3.12, 7.67, 7.192], [1.366, 6.71, 5.446], [4.529, 2.671, 11.777], [7.269, 1.238, 18.043], [1.682, 9.509, 23.56], [1.683, 6.011, 23.564], [8.259, 4.488, 11.747], [4.142, 4.333, 19.441], [1.681, 2.508, 23.56], [4.409, 0.613, 19.412], [7.659, 6.936, 18.825], [1.078, 0.732, 19.445], [0.221, 6.316, 19.963], [2.48, 1.381, 15.41], [1.46, 3.838, 17.378], [8.118, 1.9, 13.411], [4.088, 4.261, 21.551], [5.327, 5.868, 19.848], [9.337, 4.266, 21.549], [2.833, 7.76, 23.136], [5.526, 9.465, 19.796], [0.414, 9.32, 19.973], [9.341, 7.759, 21.551], [2.736, 9.918, 19.498], [2.83, 0.759, 23.133], [6.608, 0.762, 21.747], [7.933, 10.037, 17.385], [0.247, 9.509, 22.031], [5.498, 6.01, 22.035], [2.138, 7.891, 19.534], [9.397, 7.832, 19.251], [9.334, 0.765, 21.548], [1.362, 4.261, 21.746], [9.374, 9.513, 23.499], [9.372, 2.513, 23.5], [1.287, 4.385, 14.243], [9.375, 6.011, 23.506], [2.436, 5.286, 19.397], [4.453, 1.033, 17.411], [0.217, 4.642, 15.886], [0.567, 4.455, 19.119], [6.612, 4.262, 21.745], [6.896, 4.142, 16.67], [10.281, 2.591, 15.527], [0.866, 7.877, 17.98], [4.084, 0.76, 21.55], [6.934, 6.01, 23.563], [4.124, 9.512, 23.508], [8.748, 0.408, 15.663], [0.564, 0.779, 15.455], [8.079, 0.761, 23.132], [2.742, 1.986, 19.236], [4.124, 6.008, 23.504], [8.084, 7.76, 23.135], [1.367, 7.76, 21.744], [2.83, 4.258, 23.134], [6.931, 2.513, 23.562], [6.614, 7.759, 21.746], [5.494, 2.512, 22.034], [6.933, 9.509, 23.561], [6.048, 2.513, 17.274], [0.27, 2.574, 19.881], [5.495, 9.51, 22.035], [6.932, 10.157, 13.902], [8.53, 9.585, 19.142], [0.245, 2.511, 22.031], [5.282, 2.526, 19.774], [8.082, 4.261, 23.134], [1.359, 0.76, 21.744], [2.729, 2.265, 17.181], [0.247, 6.012, 22.035], [4.244, 3.652, 17.502], [5.64, 7.607, 18.841], [4.089, 7.766, 21.553], [4.121, 2.51, 23.503], [6.728, 4.252, 14.186], [2.211, 4.964, 12.509], [5.607, 6.578, 11.687], [6.354, 1.78, 15.352], [8.393, 8.875, 11.943], [9.962, 3.134, 13.48], [0.448, 6.632, 15.69], [0.661, 9.288, 15.646], [8.989, 4.692, 14.773], [4.37, 0.158, 14.444], [7.926, 5.946, 16.837], [4.127, 10.229, 10.802], [3.544, 3.393, 12.789], [6.529, 8.04, 12.914], [6.312, 9.006, 16.843], [3.712, 7.682, 18.486], [7.11, 6.998, 14.937], [9.139, 8.135, 16.983], [7.377, 0.369, 11.773]]}, "run_times": ["melt and quench of 2 cells with the learned potential PET-MAD, 64 runs (163 atoms): 2,035 to 5,457 s each on 4 vCPUs (AMD EPYC, Intel Xeon).", "r²SCAN relaxation, 127 runs (163 atoms): 138 to 1,285 s each on 16 vCPUs (AMD EPYC, Intel Xeon).", "HSE06 single point, 4 runs (163 atoms): 678 to 1,212 s each on 16 vCPUs (Intel Xeon)."]}